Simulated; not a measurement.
{"formula": "TaAuAl", "space_group": "I4mm", "property": "orbital make-up of the electronic states", "method": {"name": "r²SCAN, with Löwdin's projections of the states", "program": "our DFT code", "known_error": "In our tests on 61 crystals, our DFT code and VASP agreed within 0.05 eV on a centre and 1 point on a share nine times in ten, but another choice of orbitals often changes a share by 10 to 60% of itself, and typically moves a centre by 0.1 eV, or by 0.3 for an early metal's d and 0.7 for a metal's p."}, "notes": ["Our DFT code projects the states on free atoms' orbitals, made orthogonal by Löwdin's method, and our own script averages over energy, so counts and shares are approximate.", "A shell's centre is the mean energy of the middle 80% of its filled states, over all its element's atoms, and its marks are the means around their 10% and 90% points. Its count includes its share of the bonds, so a formally empty shell has one too.", "Energies are from the Fermi level, and states are counted down to −12 eV, or −17 for Ta 5d and Al 3p. A shell may have gaps between its marks, so its centre is a mean and needn't be a level. Weight in a distant band can pull a mark far out, and the centre too.", "Densities of states are of both spins, and are converged to about 5%, except beside narrow peaks and in dips. Those at the Fermi level are averaged over about 0.1 eV, so beside a steep edge they take in its tail.", "The rest of the states lies in shells that aren't named, such as most elements' outer s, or in no orbital, as between the atoms. Most metals' empty p shells aren't projected on, so their neighbours' counts and shares take in part of that weight.", "These states are calculated without spin–orbit coupling, which would split Au 5d and Ta 5d."], "values": {"filled_shells": {"Ta 5d": {"electrons_per_atom": 4.2, "centre_eV": -2.6, "lower_mark_eV": -6.2, "upper_mark_eV": -0.6}, "Au 5d": {"electrons_per_atom": 9.5, "centre_eV": -5.96, "lower_mark_eV": -7.5, "upper_mark_eV": -3.8}, "Al 3p": {"electrons_per_atom": 2.3, "centre_eV": -4.58, "lower_mark_eV": -8.7, "upper_mark_eV": -1.4}}, "states_at_the_fermi_level_per_eV_per_atom": 0.56, "mean_states_per_eV_per_atom_in_ranges_from_the_fermi_level": {"−1.5 to 0 eV": 0.38, "−0.3 to 0 eV": 0.43, "0 to 0.3 eV": 0.55, "0 to 1.5 eV": 0.54}, "shares_at_the_fermi_level_percent": {"Ta 5d": 62, "Al 3p": 13, "Au 5d": 8, "the rest": 17}, "states_at_the_fermi_level_per_eV_per_atom_of_its_element": {"Ta 5d": 1.05, "Au 5d": 0.14, "Al 3p": 0.22}}, "structure": {"cell": {"a": 2.969, "c": 11.201}, "sites": [["Ta", "2a", 0, 0, 0], ["Au", "2a", 0, 0, 0.3183], ["Al", "2a", 0, 0, 0.6671]], "relaxed_in": "r²SCAN", "starting_structure": "a calculated one from the Alexandria database"}, "ground_state": {"method": "r²SCAN", "program": "our DFT code", "energy_above_hull_meV_per_atom": 86, "magnetic_order": "none"}, "notes_on_the_results": {"notes": ["Within 1.5 eV of the Fermi level the density of states, per eV and atom and averaged over about 0.1 eV, is highest (0.94) at the upper end of that range. Within 1.5 eV of the Fermi level it is lowest (0.26) at −0.40 eV."]}, "run_times": {"this_property": ["Our DFT code, r²SCAN single point with density of states (3 atoms, 12×12×12 k-mesh, 23×23×23 k-mesh for the density of states): 38 s on 4 vCPUs (Intel Xeon)."]}}